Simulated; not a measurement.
{"formula": "Er3FeSi3", "space_group": "C2/m", "property": "surface energy and work function", "of": {"face": "(0 1 0)", "termination": "Er3FeSi3, with Er3FeSi3 at 2.08 Å beneath it as cut"}, "method": {"name": "r²SCAN on a slab", "program": "our DFT code", "known_error": "In our r²SCAN tests on four faces of Fe and Ni, work functions were 0.25 to 1.0 eV too low, and Fe's mean surface energy matched measurement; other magnets' are untested."}, "notes": ["The slab was started in the crystal's magnetic order, and no other was tried at the face.", "The surface stress is rough: in our test on one face of a metal, it went from 0.8 to 1.9 N/m with the mesh and the thickness.", "The moments are sizes, for each element's outermost atoms, however deep those lie. Each is within a sphere whose radius is about 0.4 of its atom's shortest bond, so a change in that bond at the face changes the value by that alone.", "The cut breaks 24.5 Er–Si (2.87 to 3.12 Å), 6.1 Er–Er (3.54 to 3.60 Å), 6.1 Er–Fe (2.97 to 3.24 Å) and 3.1 Fe–Si (2.36 to 2.38 Å) bonds per nm², for the two new faces together.", "The slab is bare and stoichiometric. A learned potential (PET-OMat) chose its cut and starting positions, from which r²SCAN relaxed it. A reconstruction may have been missed, and no other thickness was tried.", "The remaining notes are on the crystal's structure and ground state.", "Er is calculated as trivalent, with its 4f electrons held in the core, so their moment and levels are left out. Its PAW file is pslibrary's, regenerated with an added f projector that was set by agreement with VASP.", "r²SCAN puts the magnetic metals Cr, Fe and Co too low in energy beside many of their compounds, so one that has been made can seem unstable, most of all where that element is among its competing phases.", "r²SCAN can give a metal moments that are too large, or that the real one lacks, and can choose the wrong order."], "caution": "The crystal's structure or ground state is in some doubt; see the notes after the results.", "structure": {"cell": {"a": 10.381, "b": 4.15, "c": 13.434, "beta": 110.8}, "sites": [["Er", "4i", 0.0256, 0, 0.3785], ["Er", "4i", 0.1016, 0, 0.9209], ["Er", "4i", 0.2476, 0, 0.2276], ["Fe", "4i", 0.2548, 0, 0.59], ["Si", "4i", 0.3615, 0, 0.4567], ["Si", "4i", 0.3861, 0, 0.9247], ["Si", "4i", 0.4505, 0, 0.7627]], "relaxed_in": "r²SCAN", "starting_structure": "a calculated one from the Materials Project", "slab": {"atoms": 140, "thickness_A": 10.4, "surface_cell": {"a": 13.76, "b": 19.68, "gamma": 74.4}}}, "values": {"surface_energy_J_per_m2": 1.76, "work_function_eV": 3.77, "tensile_surface_stress_averaged_over_directions_N_per_m": 1.2, "outer_atoms_move_out_from_slab_middle_A": {"Er": -0.03, "Si": -0.02, "Fe": -0.11}, "moment_within_spheres_of_topmost_atoms_μB": {"Fe": 2.58}, "their_moment_within_spheres_in_the_crystal_μB": {"Fe": 2.27}}, "ground_state": {"method": "r²SCAN", "program": "our DFT code", "energy_above_hull_meV_per_atom": 3, "magnetic_order_without_4f_moments": "antiferromagnetic"}, "notes_on_the_results": {"notes": ["The remaining notes are on the crystal's structure and ground state.", "In its magnetic order, a distortion shifts atoms by up to 0.02 Å, which is averaged out in the structure that is given."]}, "run_times": {"this_property": ["The learned potential PET-OMat, first guess at the structure, which DFT may not use (28 atoms): 12 s on 4 vCPUs (Intel Xeon).", "The learned potential PET-OMat, screening and relaxations of candidate slabs, 5 runs: from 9 s (at most 96 atoms) to 3.5 min (at most 96 atoms, 11 faces) on 16 vCPUs (AMD EPYC), summing to 8.9 min.", "Our DFT code, r²SCAN relaxation in a fixed cell, 3 runs (spin-polarised, cell with vacuum): from 2.8 min (28 atoms, 35 k-points, 5 steps) to 13 min (140 atoms, 6 k-points, 6 steps) on 16 vCPUs (AMD EPYC), summing to 19 min.", "Our DFT code, r²SCAN single point, 6 runs (spin-polarised): from 2.6 min (28 atoms, 70 k-points, cell with vacuum) to 20 min (140 atoms, 12 k-points, cell with vacuum) on 16 vCPUs (AMD EPYC), summing to 47 min.", "Together these used 20 vCPU-hours.", "These runs were for 3 cuts of its faces together."]}}